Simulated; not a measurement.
{"formula": "Al4SiC4", "space_group": "P6_3mc", "property": "point defect", "of": {"defect": "Si on Al's site", "site": ["Al", "2a", 0, 0, 0]}, "method": {"name": "HSE06 supercell at one k-point, with the atoms held where r²SCAN left them after a search in PBEsol, and corrected for its size", "program": "VASP 6.6.1, with our DFT code for the band gap and the permittivities, and pydefect 0.10.1 for the correction", "known_error": "This sort of defect wasn't checked systematically, but donors' levels deeper than 0.1 eV were 0.3 eV from measured ones on average, and anion vacancies' 0.5 eV."}, "notes": ["Only the nearest neighbours are listed, so longer bonds may be left out.", "A shallow level's depth isn't the hybrid's own, since the model takes its mass and permittivity from the study in r²SCAN.", "The remaining notes are on the crystal's structure and ground state.", "The gap in r²SCAN is typically 20 to 30% too narrow, by our tests."], "caution": "Some of these results are doubtful; see the notes after them.", "structure": {"cell": {"a": 3.276, "c": 21.689}, "sites": [["Al", "2a", 0, 0, 0], ["Al", "2b", "1/3", "2/3", 0.0849], ["Al", "2b", "1/3", "2/3", 0.3035], ["Al", "2b", "1/3", "2/3", 0.8956], ["Si", "2a", 0, 0, 0.1858], ["C", "2a", 0, 0, 0.1], ["C", "2a", 0, 0, 0.3488], ["C", "2b", "1/3", "2/3", 0.2132], ["C", "2b", "1/3", "2/3", 0.9836]], "relaxed_in": "r²SCAN", "starting_structure": "a measured one from the Crystallography Open Database"}, "values": {"host_band_gap_eV": 1.94, "stable_charges": [1, 0], "further_charges_may_be_stable": true, "transition_levels": [{"charges": "+1/0", "above_valence_band_eV": 1.91, "below_conduction_band_eV": 0.02, "kind": "shallow donor"}]}, "ground_state": {"method": "r²SCAN", "program": "our DFT code", "energy_above_hull_meV_per_atom": 51, "magnetic_order": "none"}, "notes_on_the_results": {"notes": ["Charges from +1 to −1 were calculated, in a supercell of 126 atoms whose images lie 8.7 Å apart. There, at one mean-value k-point, away from Γ, VASP relaxed twelve defect structures with PBEsol, and then, with r²SCAN, the best at each charge that the defect held. A relaxation stops, often at its first step in the second functional, once it is predicted to gain under 4 meV more in the first or 8 meV in the second, and that gain is counted. One that runs out of steps may have up to 50 meV left. The size correction (after Kumagai and Oba) uses a static permittivity of 13.6 to 16.2 by axis. Of three sites it is on the one that is lowest at a charge of +1, by 0.01 and 1.64 eV in PBEsol. Its other charges were started only there, and on another site its levels may differ. Of the four sites that Al has, only three were calculated.", "VASP then ran HSE06 on two of the defect's structures and on the perfect cell, with the atoms held. Those are the states that were stable in r²SCAN or might become so, and the hybrid hasn't tested any other charge. The valence-band top is the perfect cell's highest level, moved by r²SCAN's step from its k-point to the true top, and the gap of 1.9 eV is HSE06's by our DFT code.", "As the Fermi level rises through the gap, the defect's charge goes from +1 to 0. (+1/0) is shallow: no deeper state of its electron was found, and a hydrogen-like model with a calculated band mass of 0.34 free-electron masses binds it by roughly 0.022 eV. No negative state was found to be stable in the gap.", "Counting from the valence-band top, the study from r²SCAN's energies, in the same gap, has (+1/0) shallow, about 0.022 eV from the conduction-band bottom by a hydrogen-like model.", "At a charge of +1, it has 4 C at 1.83 to 2.02 Å, where Al had 4 C at 1.92 to 2.17 Å.", "In HSE06 some of the charge is in a band at a charge of 0, so that state is left out.", "At a charge of −1 the extra electrons spread widely from each of the search's usual starting structures that settled in PBEsol, whose conduction band lies too low. So four distorted starting structures were relaxed again at a k-point where that band lies 1.12 eV higher. None gave a settled structure with those electrons localised in the gap. A DX centre isn't ruled out.", "These further numbers aren't settled. A state at a charge of 0 isn't counted, since some of the charge is in a band. If it is counted, then by HSE06's own states, at +1 and 0, (+1/0) lies 0.11 eV inside the conduction band. The energy of so spread an electron depends on the cell. At its one k-point, the perfect crystal's lowest empty level lies 0.35 eV above the conduction-band bottom, and the electron gains up to 0.09 eV by exchange with itself.", "The remaining notes are on the crystal's structure and ground state.", "Learned potentials relaxed some other structures of this formula and put them higher, and DFT didn't calculate them, so one may still be lower."]}, "run_times": {"this_property": ["Our DFT code, r²SCAN single point (18 atoms, 98 k-points): 9 s on 4 vCPUs (Intel Xeon).", "Our DFT code, HSE06 single point (18 atoms, 128 k-points): 42 s on 16 vCPUs (AMD EPYC).", "Our DFT code, r²SCAN single point with band energies (18 atoms, 162 k-points, bands at 4 k-points): 12 s on 4 vCPUs (AMD EPYC).", "Our DFT code, r²SCAN DFPT Γ-point phonons, permittivity and Born charges with their ground state (18 atoms, 128 k-points, further k-points of its own for the field's response): 30 s on 16 vCPUs (AMD EPYC).", "pydefect, finite-size charge corrections, 12 runs: 2 to 4 s each on 4 vCPUs (AMD EPYC), summing to 36 s.", "Its runs, timed or not, include those on the perfect crystal, and the semilocal search for the defect's structures."]}}